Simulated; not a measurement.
{"formula": "Mg2ZnSi2", "space_group": "P-1", "property": "Bader charges", "method": {"name": "r²SCAN, with Bader's analysis of the density", "program": "our DFT code", "known_error": "In our tests on over 100 crystals, our DFT code's and VASP's mean charges of an element differed by 0.01 e in the median, and by about 0.3 e at most, in perchlorates, where our DFT code's match a calculation with all the electrons."}, "notes": ["Sites are numbered by element in the order of the structure's list, and are given only where an element's atoms differ by 0.05 e or more.", "A Bader charge is not an oxidation state: in a salt it's usually smaller, and in an alloy it also counts how the atoms share the space.", "Our own script averages the atoms' charges, and gives any maximum of the density on a bond between two like atoms of a non-metal or metalloid to those atoms.", "Electrons between the atoms, as in an electride, count as an atom's unless the density has a maximum there."], "values": {"mean_charges_e": {"Mg": 1.58, "Zn": -0.11, "Si": -1.53}, "charges_of_unlike_sites_e": {"Si1": -1.19, "Si2": -1.87}, "mean_basin_volumes_Å3": {"Mg": 6.7, "Zn": 17.0, "Si": 29.3}}, "structure": {"cell": {"a": 4.227, "b": 5.501, "c": 8.215, "alpha": 87.37, "beta": 80.41, "gamma": 71.1}, "sites": [["Mg", "2i", 0.135, 0.2025, 0.088], ["Mg", "2i", 0.2961, 0.1689, 0.6962], ["Zn", "2i", 0.3827, 0.4279, 0.3728], ["Si", "2i", 0.0321, 0.8109, 0.578], ["Si", "2i", 0.3494, 0.6589, 0.1075]], "relaxed_in": "r²SCAN", "starting_structure": "a calculated one from the Alexandria database"}, "ground_state": {"method": "r²SCAN", "program": "our DFT code", "energy_above_hull_meV_per_atom": 111, "magnetic_order": "none"}, "run_times": {"this_property": ["Our DFT code, r²SCAN single point with Bader charges (10 atoms, 540 k-points): 20 s on 16 vCPUs (Intel Xeon)."]}}